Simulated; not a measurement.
{"film": "CoSi", "face": "CoSi(100)", "precursor": "CoCl2", "co_reactants": ["Si2H6"], "about": "A calculated cycle of thermal atomic layer deposition (ALD), in growth on one face of the film itself, so it says nothing of nucleation on another material. Its values are calculated, and use a measurement only where they say so. The precursor and the process may never have been tried, and volatility wasn't calculated. * marks an adsorbed species, (g) a gas and (s) a solid. Formulas show which atoms are joined, and no multiple bonds.", "caveat": "In rev-vdW-DF2's tests of this slab with Cl, CO and an adatom, a finer k-mesh than the energies' moved an energy of adsorption by up to 0.008 eV (0.5%), a wider cell (where the site was the same) by 0.005 eV (0.3%), and more held layers by 0.01 eV (0.7%), where the percentages are of those energies' mean size. The clean slab has no moment in rev-vdW-DF2, but r²SCAN+rVV10 has a magnetic state that is 20 meV an atom lower, which isn't used.", "series": ["Thermal ALD on CoSi(100) with Si2H6, in which the metal's precursor changes", "Thermal ALD on CoSi(100) from CoCl2, in which the co-reactant changes", "Thermal ALD from CoCl2 and Si2H6, in which the film or its face changes"], "conditions": "CoCl2 at 10 Pa for 2 s, then Si2H6 at 100 Pa for 10 s, each followed by 5 s in vacuum. Single CoCl2 units are in equilibrium with larger molecules, which are taken to land as such units with no barrier.", "method": {"slab": "The slab was cut from the crystal at rev-vdW-DF2's lattice (a = 4.419 Å), and is 7.5 Å thick, with its lowest 50% of atoms held and Co and Si outermost. In rev-vdW-DF2 it had the lowest surface energy, by only 1 to 3%, of 29 endings of 6 low-index faces that aren't polar, each in its smallest cell, at chemical potentials midway between those of the film's equilibria with its two neighbouring solids.", "dft": "Plane-wave PAW DFT in our DFT code. Each adsorbed fragment and each step was calculated alone on a slab about 11 to 14 Å wide. Learned potentials proposed poses and paths, and rev-vdW-DF2 gave the structures and the adsorbates' harmonic vibrations. r²SCAN+rVV10, optB88-vdW and RPBE are single points on those. optB88-vdW is close kin to rev-vdW-DF2, so their agreement shows little. RPBE has no dispersion, and can leave a molecule unbound on those structures, which acts as a false barrier to its landing, so its kinetics means little for bulky precursors. r²SCAN+rVV10 would make this slab a magnet, so for states with a moment it ran without spin, and rev-vdW-DF2's change with spin was added. ", "network": "The steps were listed by rule: the loss of each ligand, the scissions of small fragments, chosen transfers of H and of ligands, and the ways to volatile products. A step outside that list may be faster. A metal complex or silane that any of our cycles doses is taken only in the pose in which it lands, even where a step makes it on the face. Some have a form that is lower by 0.2 to about 2 eV, so such a step can be far too slow.", "rates": "Harmonic transition-state theory, on the adsorbates' own modes less a saddle's lowest, with those under 50 cm⁻¹ raised to that, and ideal gases with their full entropy. There's no tunnelling, and equivalent paths count once. Diffusion and a molecule's landing in its adsorbed state are assumed to have no barrier. An atom joins or leaves a solid, with no barrier, as a bare adatom. On a flat face a lone one usually lies well above the solid, so the last ligand may leave more easily at a real step or island. A metal atom can also do so with one of the face's O, as at a kink, and in a further run with one halogen. Either can give etching, which may or may not be real. Where DFT's layers of a compound film's own elements, or of Al or Zn, gather into islands, atoms also pass straight between those and the solids, which can speed etching as well as growth, though a step's values are a lone adatom's. Other atoms first have to leave theirs.", "simulation": "Our own mean-field rate equations, with 15 sites a nm² and nothing fitted to measurements, ran from the clean face for up to 100 cycles. Residues can go on building up for thousands, so even a growth that isn't marked as still changing may later fall, or stop. By-products never return, one with a metal, Si or B but no C or H leaves no faster than its vapour pressure in that functional allows (where it isn't also a reactant, and the calculated solids and 100 Pa of O2 can make it up; RPBE's is often many powers of ten above the others', and can give false etching), and the face keeps its structure. In a cycle, residues stay on top and block the face, and a solid that their chemical potentials favour is only noted. The precursor was also run by itself, on the steps that all its cycles on this face share, and once more with its metal's carbides, nitrides, oxides and phosphides free to grow and one atomic layer of the film within reach. Any carbon of its own can also become graphite, with no barrier, in a third such run, and in no other. In those three its own O, and its N except on a nitride, are crowded as its other fragments are. No other solid has a surface of its own, so the model can miss the growth of an oxide that ends a real window. The cycles ended sooner only where they repeated exactly, or were very slow to integrate. Any others are marked as still changing if their deposit varied by over 5% plus 0.005 atoms a nm² in the last 30, unless they swing. A swing's mean can depend on the time steps. The metal and each calculated compound of the film's two elements can grow, with no barrier to nucleation or to mixing, though a bare metal atom reaches a compound only through its pure solid, and one atomic layer of the earlier film can react in each cycle, or in the whole of a reactant's run by itself. Many windows rest on that depth. Si or B that nothing takes up stays adsorbed, so its dose limits itself by assumption. Bare foreign adatoms that are under 1e-20 a site name no solid, unless the face also holds islands of them, or bare carbon chains.", "crowding": "A fragment's binding weakens as in DFT's layers of it, or of one with the same two or more atoms other than H, and steeply beyond the densest, which a small cell can make too sharp for a large ligand. Any other, and NH3, is raised by the layer's spreading pressure times its van der Waals footprint, and if it's volatile by at most its binding. Any attraction in DFT's layers is left out, unless single atoms gather into islands. A gas with a calculated vapour pressure counts as volatile above 1e-4 Pa, a sharp switch that can itself start or stop the growth. Only this cycle's own layers lend their curves, so another cycle on this face may crowd the same fragment differently. A molecule that may lie on top of the layer takes almost no room, so one that evaporates slowly can pile up past a layer. A metal complex's saddle is raised as its reactants are, and any other by the mean of its two sides. There are no hydrogen bonds between unlike species, so NH3 and H2O are hindered too much. In 5678 of our rev-vdW-DF2 calculations of a fragment or a saddle in a layer of another, made after this rule was chosen, the mean rise was 0.52 eV, and 0.80 eV by this rule, whose mean error was 0.50 eV (77% of the rises' mean size). 40% of those layers were of O, CO, Cl or F, and 75% on pure metals. A full layer can jam, since a step's products need their whole size in it, which can give a false lack of growth. Growth can be very sensitive to those sizes: making one residue 7% smaller cut one cycle's a hundredfold, and giving fragments that differ only in H their own sizes, in place of one, moved some onsets by over 200 K, in several functionals alike. The model also assumes that H crowds only H, that bare metal atoms crowd only each other, that a co-reactant's own O, N, halogen, Si, B, Al or Zn species crowd only each other (but for O beside a halide or oxide precursor), and that all the rest crowd each other. In DFT's layers those groups do crowd each other. The assumption stands in for a real layer's defects and for reactions on top of it, so the groups' amounts can add up to more than a real face holds. One further run has a single group."}, "checks_against_measurements": ["This model missed our pass mark against published processes (70% of each outcome right, and temperatures within 50 K, better than guessing their median and 75% in order). So did an earlier version, whose cases guided its changes. It ran at its own doses, on flat faces, and is fitted to no case, but wasn't built blind to any. Growth counted, self-limited or not, at any temperature that the paper tried, unless one foreign solid stayed favoured. The figures are rev-vdW-DF2's. Its new cases are too few for a pass. Of 6 processes that grew the metal, it grew it in 3, but all of those are just old cases with one more dose. In 6 that grew an oxide or a nitride, it grew no metal, but nothing else either. For 7 precursors, its temperatures of decomposition were a mean 219 K from the published ones (42% of the absolute temperature; +162 K with its sign), or 120 K (23%; +40 K) if their carbon can become graphite, against 85 K for guessing their median. Many of the published ones are only upper bounds, and one is disputed. On the old cases, which are no test of the changes, it grew the metal in 19 of the 24 that did (RPBE in 4, and rev-vdW-DF2 in 2 if every adsorbate crowds every other), and wrongly in 3 of the 11 that didn't. It was off by 78 K (16%; +58 K) in 18 lowest reported temperatures of growth, against 47 K for guessing, and by 267 K (50%; +255 K) in 8 of decomposition, or 126 K (24%; +37 K) with graphite, against 86 K. Temperatures outside 50 to 650 °C count as those ends, and without graphite 9 of the 15 precursors didn't decompose below 650 °C. Most of the processes that grew the metal burn the ligands of Ru, Rh or Ir, and none confirms the model's growth from a chloride, or of a silicide or an aluminide.", "Against the tabulated enthalpies of 26 whole reactions of 12 precursors (halides, carbonyls and RuO₄), for each molecule of precursor, the mean absolute error was 1.57 eV (47% of the mean size) in rev-vdW-DF2, 1.59 (47%) in r²SCAN+rVV10, 1.94 (57%) in optB88-vdW and 1.76 (52%) in RPBE. Every one was too far uphill in every method, so the methods' spread doesn't show this error. VASP repeated three of them in all but RPBE, and was a further 0.05 to 0.36 eV uphill (2% to 13% of the error). In rev-vdW-DF2, 93 differences between them of over 0.3 eV (5.1 on average) were 15% off, and 95% had the right sign. So rev-vdW-DF2 missed our pass mark (0.5 eV and 15%). For 3 that burn two precursors' ligands, the mean absolute error was 5.53 eV (8.9% of the mean size) in rev-vdW-DF2, 4.46 (7.1%) in r²SCAN+rVV10, 5.67 (9.1%) in optB88-vdW and 4.88 (7.8%) in RPBE. So rev-vdW-DF2 missed our pass mark (the same).", "Against 15 barriers of small molecules on Ru, Rh, Ir and NiAl, derived from measurements (three are those of functionals that match molecular beams, one of them RPBE), the mean absolute error was 0.41 eV (46% of the mean size) in rev-vdW-DF2, 0.50 (55%) in r²SCAN+rVV10, 0.35 (39%) in optB88-vdW and 0.16 (18%) in RPBE. On average rev-vdW-DF2 put the 7 from the gas 0.56 eV (77%) too low, the 5 splittings on the surface 0.29 eV (31%) too low and the 3 recombinations 0.28 eV (22%) too high. In rev-vdW-DF2, 29 differences between them of over 0.2 eV (0.87 on average) were 58% off, and 86% had the right sign. So rev-vdW-DF2 missed our pass mark (0.2 eV and 25%, with differences under 50% off and 85% right in sign). RPBE met it. Trends between faces are barely tested. No measured case had a halogen, a precursor or a large ligand, or was on Mo or a silicide.", "Against 9 binding energies of H, O and small molecules on Ru, Rh and Ir, derived from measurements, the mean absolute error was 0.33 eV (29% of the mean size) in rev-vdW-DF2, 0.49 (43%) in r²SCAN+rVV10, 0.33 (29%) in optB88-vdW and 0.29 (25%) in RPBE. In rev-vdW-DF2, all of them were too strong. RPBE's error is mostly that of NH₃ and two alkanes, which it binds too weakly or not at all. In rev-vdW-DF2, 7 differences between them of over 0.2 eV (0.61 on average) were 25% off, and 100% had the right sign. So rev-vdW-DF2 missed our pass mark (0.2 eV and 25%, with differences under 50% off and 85% right in sign). Trends between faces are barely tested. No measured case had a halogen, a precursor or a large ligand, or was on Mo or a compound."], "this_network": {"fragments": 25, "steps": {"with a saddle": 33, "dropped, since a fragment of theirs falls apart by itself": 1}, "layers": 7}, "how_steps_are_given": "Each functional's list is the reaction energy and the barrier (electronic, in eV), and log10 of the rate constant per second at 200, 300 and 400 °C. All are for the bare face, and count from reactants that lie apart, so crowding changes them. A rate is the constant times each reactant's coverage, and a landing's is for one site at its dose's pressure. The bonds and the prefactor are rev-vdW-DF2's, and the prefactor goes with the electronic barrier at 300 °C. The lists of fastest steps rank only scissions, chosen transfers and desorption, and not additions or most other reverse steps, which may be faster.", "cycle": {"simulation": "rev-vdW-DF2's at 225 °C", "outcome": "self-limited growth, off the film's composition; a dose converts or removes nearly all of the main solid within reach, so the amounts may depend on that assumed depth", "its last cycle's balance for each Co atom, to two figures, without traces but with side reactions, which an endless supply of gas can make huge": "0.5 [CoCl2]2(g) + 1.4 Si2H6(g) → CoSi2(s) + 0.23 SiHCl3(g) + 0.65 SiCl2(g) + 4.2 H2(g)", "route": "One closed route along that cycle's net flows, for one unit of CoSi2. Others run beside it, so its net reaction needn't be the balance.", "net": {"reaction": "1/2 [CoCl2]2(g) + 3/2 Si2H6(g) → CoSi2(s) + SiCl2(g) + 9/2 H2(g)", "electronic energy, and free energy at 200, 300 and 400 °C with each gas at 1 bar, in eV": {"rev-vdW-DF2": [-2.88, -4.69, -5.02, -5.36], "r²SCAN+rVV10": [-1.92, -3.73, -4.07, -4.4], "optB88-vdW": [-2.45, -4.27, -4.6, -4.94], "RPBE": [-1.92, -3.73, -4.06, -4.4]}, "agreement": "The functionals agree on the sign at 300 °C, where they differ by up to 0.96 eV, or 22% of its mean size.", "by_other_methods": {"about": "Enthalpy at 298 K, partly from measurement. The gases and the solid's free atoms are in each method, in Gaussians, with rev-vdW-DF2's vibrations. The atoms condense by their elements' measured enthalpies of sublimation (CRC Handbook, 2000), and a compound forms from its elements in rev-vdW-DF2. It has no spin–orbit coupling, whose lowering of a heavy atom would put deposition further downhill. No rate or simulation uses it. Against the tabulated enthalpies of 12 reductions of gaseous halides and oxides by H₂, the mean absolute error was 0.46 eV (20% of the mean size) in ωB97M-V, 0.55 (23%) in ωB97M(2) and 0.35 (15%) in CCSD(T). So ωB97M-V missed our pass mark (0.5 eV and 15%). On the 26 reactions by which the slabs' methods were checked, the mean absolute error was 0.72 eV (21% of the mean size) in ωB97M-V, 0.85 (25%) in ωB97M(2) and 0.32 (9.4%) in CCSD(T). On the 3 that burn ligands, the mean absolute error was 1.68 eV (2.7% of the mean size) in ωB97M-V, 1.68 (2.7%) in ωB97M(2) and 0.32 (2.1%) in CCSD(T) (on the 1 that gave a value). No scored case had Rh or Ir. The double hybrid ωB97M(2) can break down on Ni and Co complexes: it gives 4.0 eV for Ni(CO)4 → Ni + 4 CO, over twice CCSD(T)'s 1.9. No scored case had Co.", "enthalpy_at_25_°C_eV": {"ωB97M-V": -2.4, "ωB97M(2)": -2.27}}}, "doses": [{"dose": "CoCl2", "sum": "1/2 [CoCl2]2(g) + 2 Si* → CoSi(s) + SiCl2(g)", "steps": [{"step": "[CoCl2]2(g) → 2 CoCl2*", "times": "1/2", "rev-vdW-DF2": [-6.4, 0.0, 3.7, 3.6, 3.3], "r²SCAN+rVV10": [-5.46, 0.0, 3.7, 3.5, 2.7], "optB88-vdW": [-6.22, 0.0, 3.7, 3.6, 3.1], "RPBE": [-4.17, 0.0, 3.1, 1.4, 0.1]}, {"step": "CoCl2* + Si* → CoCl* + SiCl*", "note": "Its top is the highest of several saddles.", "rev-vdW-DF2": [0.44, 0.44, 8.8, 9.7, 10.3], "r²SCAN+rVV10": [0.62, 0.62, 6.9, 8.1, 9.0], "optB88-vdW": [0.41, 0.41, 9.0, 9.9, 10.5], "RPBE": [0.32, 0.32, 10.1, 10.8, 11.3], "bonds_at_the_saddle": "Co–Cl 3.08 Å, Cl–Si 2.11 Å", "log10_prefactor": 13.5}, {"step": "CoCl* → Co* + Cl*", "rev-vdW-DF2": [0.78, 0.8, 4.3, 5.8, 6.8], "r²SCAN+rVV10": [0.9, 0.92, 3.1, 4.7, 5.9], "optB88-vdW": [0.78, 0.79, 4.4, 5.8, 6.9], "RPBE": [0.73, 0.74, 4.9, 6.3, 7.2], "bonds_at_the_saddle": "Co–Cl 3.19 Å", "log10_prefactor": 12.8}, {"step": "SiCl* + Cl* → SiCl2*", "rev-vdW-DF2": [0.06, 0.29, 9.2, 9.8, 10.2], "r²SCAN+rVV10": [-0.01, 0.22, 10.1, 10.5, 10.8], "optB88-vdW": [0.06, 0.28, 9.3, 9.9, 10.2], "RPBE": [0.01, 0.2, 10.2, 10.6, 10.9], "bonds_at_the_saddle": "Cl–Si 3.58 Å", "log10_prefactor": 12.4}, {"step": "SiCl2* → SiCl2(g)", "rev-vdW-DF2": [2.42, 2.42, -7.8, -3.5, -0.5], "r²SCAN+rVV10": [2.89, 2.89, -12.8, -7.6, -4.0], "optB88-vdW": [2.29, 2.29, -6.4, -2.4, 0.5], "RPBE": [1.55, 1.55, 1.5, 4.1, 6.0], "log10_prefactor": 17.8}, {"step": "Co* → Co(s)", "note": "r²SCAN+rVV10's energy is left out, since the adatom's borrowed change with spin wouldn't cancel against the solid's own. That functional's simulation still uses it.", "reaction_energy_eV": {"rev-vdW-DF2": -1.12, "optB88-vdW": -1.08, "RPBE": -0.96}}, {"step": "1/2 Co(s) + Si* → 1/2 CoSi2(s)", "times": "2", "reaction_energy_eV": {"rev-vdW-DF2": -0.59, "r²SCAN+rVV10": -0.55, "optB88-vdW": -0.58, "RPBE": -0.57}}, {"step": "CoSi2(s) → CoSi(s) + Si*", "reaction_energy_eV": {"rev-vdW-DF2": 0.09, "r²SCAN+rVV10": 0.16, "optB88-vdW": 0.17, "RPBE": 0.09}}]}, {"dose": "Si2H6", "sum": "CoSi(s) + 3/2 Si2H6(g) → CoSi2(s) + 9/2 H2(g) + 2 Si*", "steps": [{"step": "Si2H6(g) → Si2H6*", "times": "3/2", "rev-vdW-DF2": [-2.26, 0.0, 5.0, 5.0, 4.9], "r²SCAN+rVV10": [-2.67, 0.0, 5.0, 5.0, 4.9], "optB88-vdW": [-2.06, 0.0, 5.0, 5.0, 4.9], "RPBE": [-1.33, 0.0, 5.0, 5.0, 4.9]}, {"step": "Si2H6* → SiH3SiH2* + H*, with no saddle by assumption", "times": "3/2", "note": "Many starts of Si2H6* fell apart as they relaxed on the learned potential PET-MAD, so the simulation lets it split and rejoin with no saddle, beside any path that has one. DFT didn't test that.", "reaction_energy_eV": {"rev-vdW-DF2": -0.5, "r²SCAN+rVV10": -0.54, "optB88-vdW": -0.39, "RPBE": -0.41}}, {"step": "SiH3SiH2* → SiH2* + SiH3*", "times": "3/2", "rev-vdW-DF2": [0.28, 0.36, 8.9, 9.6, 10.1], "r²SCAN+rVV10": [0.17, 0.31, 9.4, 10.0, 10.4], "optB88-vdW": [0.35, 0.35, 9.0, 9.6, 10.1], "RPBE": [0.38, 0.39, 8.6, 9.3, 9.8], "bonds_at_the_saddle": "Si–Si 3.16 Å", "log10_prefactor": 12.7}, {"step": "SiH3* → SiH2* + H*", "times": "3/2", "rev-vdW-DF2": [0.04, 0.2, 11.6, 11.9, 12.1], "r²SCAN+rVV10": [-0.02, 0.16, 12.1, 12.3, 12.5], "optB88-vdW": [0.09, 0.25, 11.1, 11.5, 11.8], "RPBE": [0.06, 0.18, 11.8, 12.1, 12.3], "bonds_at_the_saddle": "Si–H 2.28 Å", "log10_prefactor": 13.7}, {"step": "SiH2* → SiH* + H*", "times": "3", "rev-vdW-DF2": [0.24, 0.24, 11.4, 11.8, 12.0], "r²SCAN+rVV10": [0.4, 0.4, 9.8, 10.5, 11.0], "optB88-vdW": [0.25, 0.25, 11.4, 11.8, 12.0], "RPBE": [0.24, 0.24, 11.3, 11.7, 11.9], "bonds_at_the_saddle": "Si–H 2.51 Å", "log10_prefactor": 13.9}, {"step": "SiH* → Si* + H*", "times": "3", "rev-vdW-DF2": [-0.04, 0.01, 12.9, 12.9, 13.0], "r²SCAN+rVV10": [-0.05, 0.0, 13.0, 13.1, 13.1], "optB88-vdW": [-0.04, 0.03, 12.7, 12.8, 12.8], "RPBE": [-0.05, 0.02, 12.9, 12.9, 13.0], "bonds_at_the_saddle": "Si–H 2.17 Å", "log10_prefactor": 13.1}, {"step": "CoSi(s) + Si* → CoSi2(s)", "reaction_energy_eV": {"rev-vdW-DF2": -0.09, "r²SCAN+rVV10": -0.16, "optB88-vdW": -0.17, "RPBE": -0.09}}, {"step": "2 H* → H2*", "times": "9/2", "rev-vdW-DF2": [-0.21, 0.22, 11.6, 12.0, 12.3], "r²SCAN+rVV10": [-0.26, 0.16, 12.2, 12.5, 12.7], "optB88-vdW": [-0.2, 0.26, 11.1, 11.6, 11.9], "RPBE": [-0.21, 0.26, 11.1, 11.6, 11.9], "bonds_at_the_saddle": "H–H 1.97 Å", "log10_prefactor": 13.9}, {"step": "H2* → H2(g)", "times": "9/2", "rev-vdW-DF2": [0.66, 0.66, 8.5, 9.6, 10.3], "r²SCAN+rVV10": [0.83, 0.83, 6.6, 8.0, 9.0], "optB88-vdW": [0.59, 0.59, 9.2, 10.2, 10.8], "RPBE": [0.44, 0.44, 10.8, 11.5, 11.9], "log10_prefactor": 15.3}]}]}, "competing_reactions": {"fastest_steps_of_each_reactant_and_ligand": {"CoCl2*": [{"step": "CoCl2* + Si* → CoCl* + SiCl*", "values": "as above"}, {"step": "CoCl2* → CoCl* + Cl*", "rev-vdW-DF2": [0.47, 0.65, 6.1, 7.3, 8.1], "r²SCAN+rVV10": [0.59, 0.76, 4.9, 6.3, 7.3], "optB88-vdW": [0.45, 0.64, 6.2, 7.4, 8.2], "RPBE": [0.29, 0.5, 7.6, 8.5, 9.2], "bonds_at_the_saddle": "Co–Cl 3.15 Å", "log10_prefactor": 13.0}, {"step": "CoCl2* + SiH3* → CoCl* + SiH3Cl*", "rev-vdW-DF2": [0.53, 0.93, 3.3, 5.1, 6.3], "r²SCAN+rVV10": [0.74, 1.13, 1.2, 3.3, 4.8], "optB88-vdW": [0.41, 0.82, 4.5, 6.1, 7.1], "RPBE": [0.33, 0.75, 5.2, 6.7, 7.6], "bonds_at_the_saddle": "Co–Cl 2.72 Å, Cl–Si 2.81 Å", "log10_prefactor": 13.2}, {"step": "CoCl2* → CoCl2(g)", "rev-vdW-DF2": [3.98, 3.98, -23.7, -16.4, -11.4], "r²SCAN+rVV10": [3.44, 3.44, -17.9, -11.7, -7.4], "optB88-vdW": [3.85, 3.85, -22.3, -15.3, -10.5], "RPBE": [2.61, 2.61, -9.1, -4.4, -1.1], "log10_prefactor": 18.5}], "Si2H6*": [{"step": "Si2H6* → SiH3SiH2* + H*, with no saddle by assumption", "values": "as above"}, {"step": "Si2H6* → SiH3SiH2* + H*", "rev-vdW-DF2": [-0.5, 0.2, 11.2, 11.6, 11.8], "r²SCAN+rVV10": [-0.54, 0.21, 11.2, 11.5, 11.8], "optB88-vdW": [-0.39, 0.23, 11.0, 11.3, 11.6], "RPBE": [-0.41, 0.24, 10.9, 11.3, 11.5], "bonds_at_the_saddle": "Si–H 2.62 Å", "log10_prefactor": 13.4}, {"step": "Si2H6* → 2 SiH3*", "rev-vdW-DF2": [-0.26, 0.52, 6.7, 7.7, 8.4], "r²SCAN+rVV10": [-0.35, 0.61, 5.8, 6.9, 7.7], "optB88-vdW": [-0.13, 0.49, 7.0, 7.9, 8.5], "RPBE": [-0.09, 0.61, 5.7, 6.9, 7.6], "bonds_at_the_saddle": "Si–Si 3.40 Å", "log10_prefactor": 12.2}, {"step": "Si2H6* → Si2H6(g)", "rev-vdW-DF2": [2.26, 2.26, -6.6, -2.5, 0.3], "r²SCAN+rVV10": [2.67, 2.67, -11.0, -6.1, -2.7], "optB88-vdW": [2.06, 2.06, -4.4, -0.7, 1.9], "RPBE": [1.33, 1.33, 3.3, 5.6, 7.3], "log10_prefactor": 17.4}]}, "the_precursor_alone": {"about": "One dose and purge of the precursor on the clean face at 400 °C, in rev-vdW-DF2's simulation.", "gases_given_off_less_taken_up_per_nm2": {"[CoCl2]2(g)": -6.5, "SiCl4(g)": 6.0, "CoCl2(g)": -5.8, "Cl2(g)": 1.6, "SiCl2(g)": 1.5}, "left_on_each_nm2": {"CoCl2*": 3.7, "Co*": 0.12, "Cl*": 0.12}, "doubt": "For its gases to leave at 400 °C, the model's crowding has to weaken their binding: Cl2's by at least 1.8 eV. On a real face they may stay, or react in another way.", "one_of_its_routes": "[CoCl2]2(g) → 2 CoCl2*", "steps": [{"step": "[CoCl2]2(g) → 2 CoCl2*", "values": "as above"}]}, "by_thermodynamics": {"about": "Each reactant's most favourable overall reaction by itself or with the film, whatever its rate, among the calculated solids and this network's gases, by rev-vdW-DF2's free energy at 300 °C.", "CoCl2": {"reaction": "4 CoSi(s) + [CoCl2]2(g) → 3 Co2Si(s) + SiCl4(g)", "electronic energy, and free energy at 200, 300 and 400 °C with each gas at 1 bar, in eV": {"rev-vdW-DF2": [-3.64, -3.27, -3.19, -3.11], "r²SCAN+rVV10": [-2.62, -2.24, -2.16, -2.09], "optB88-vdW": [-3.65, -3.27, -3.19, -3.12], "RPBE": [-2.72, -2.35, -2.27, -2.19]}, "agreement": "The functionals agree on the sign at 300 °C, where they differ by up to 1.03 eV, or 38% of its mean size."}, "Si2H6": {"reaction": "2 CoSi(s) + Si2H6(g) → 2 CoSi2(s) + 3 H2(g)", "electronic energy, and free energy at 200, 300 and 400 °C with each gas at 1 bar, in eV": {"rev-vdW-DF2": [-0.91, -1.91, -2.09, -2.28], "r²SCAN+rVV10": [-0.98, -1.97, -2.16, -2.35], "optB88-vdW": [-0.77, -1.77, -1.95, -2.14], "RPBE": [-0.42, -1.42, -1.6, -1.79]}, "agreement": "The functionals agree on the sign at 300 °C, where they differ by up to 0.56 eV, or 29% of its mean size."}}, "decomposition_in_the_gas": {"method": "Single points in Gaussian bases in our DFT code, on PBE0-D3(BJ) structures, for the single steps that a search with the learned potential OrbMol-v2 found likeliest. Saddles have transition-state theory's rates, and bonds that break without one a ceiling, from rejoining at every collision. The rates are for 10 Pa of the vapour in 100 Pa of N2, and are forward ones alone, so less is lost where the products rejoin. Surfaces, chains and routes of several steps aren't counted, and can be far faster. Against 5 measured rates of silanes' and aluminium alkyls' eliminations at high pressure, the rates were off by a mean factor of 18.1 in ωB97M-V, 19.8 in PBE0-D3(BJ) and 86.0 in r²SCAN-D4. As free-energy barriers, in ωB97M-V, 8 differences between them of over 0.2 eV (0.68 on average) were 29% off, and 100% had the right sign. So ωB97M-V missed our pass mark (tenfold, with differences under 50% off and 85% right in sign). No transition metal's rate was checked, nor the slowing at low pressure. These rates aren't in the simulation.", "CoCl2": {"fastest_at_400_°C": "CoCl2 → CoCl + Cl", "doubts": ["The splitting of Co2Cl4 isn't counted as decomposition. In ωB97M-V, under 0.1% of the formula units in 10 Pa are single CoCl2 at 100 °C, and 99.2% at 400 °C. The total lacks their reactions with each other, and the oligomers' own channels."], "log10 of a ceiling on the calculated channels' forward rate per second at 200, 300 and 400 °C": {"ωB97M-V": [-34.8, -26.1, -20.5], "PBE0-D3(BJ)": [-35.9, -26.8, -21.1], "r²SCAN-D4": [-36.8, -27.6, -21.7], "ωB97M(2)": [-34.3, -25.6, -20.1], "CCSD(T)": [-36.7, -27.6, -21.9]}}, "Si2H6": {"fastest_at_400_°C": "Si2H6 → SiH4 + SiH2", "doubts": ["Some of these results are doubtful; see the notes after them."], "log10 of the calculated channels' forward rate per second at 200, 300 and 400 °C": {"ωB97M-V": [-7.6, -3.8, -1.2], "PBE0-D3(BJ)": [-9.8, -5.4, -2.5], "r²SCAN-D4": [-9.9, -5.5, -2.6], "ωB97M(2)": [-8.0, -4.1, -1.5], "CCSD(T)": [-8.0, -4.1, -1.5]}, "notes_on_the_results": {"doubts": ["This molecule is one of the check's. At 327 °C and high pressure, ωB97M-V's rate for single molecules is 25 times too fast."]}}}}, "simulated_growth": {"about": "Simulated every 25 °C. Growth is the metal's atoms a nm² in the last cycle, and counts from 0.15. It's unlimited, as in chemical vapour deposition, if it's over 30 or if a dose of the precursor by itself still deposits over a quarter as much after 200 to 1,900 s of it, on the shared steps, which lack any traps or routes that this cycle's add. That deposit may then still be changing, by tenfold or more. What one reactant deposits otherwise is named at about that share, and etching is a net loss of the metal. Such rates assume an endless supply of gas. Self-limited growth needn't be saturated, since the cycle may clear the residues that stop a reactant by itself. A window is where growth is self-limited, the metal's share of the deposit is within 9 at.% of the film's, the precursor doesn't go on depositing with its residues, and no foreign solid is named. One is named only if it's favoured at the end of every dose (in unlimited growth, of the precursor's), among the elements and the incomplete set of compounds, nearly all binary, that were calculated. The face also has to hold over one atom a nm² of each of its foreign elements, even if only in whole ligands, so a solid may be favoured within a window too. Of several, the one that gains most for each of its atoms is named, though another may be more stable. Where the cycles swing, and no solid passes that test in all of them, one that passes it in over half of them is named. All four functionals put every checked deposition from a halide, a carbonyl or RuO4 too far uphill, by about half of its enthalpy's mean size, so a lack of growth, or etching, may be false even where they agree.", "doubt": "For this halide the functionals may err downhill. rev-vdW-DF2's enthalpy of 1/2 [CoCl2]2(g) → Co(s) + Cl2(g) at 25 °C is 0.99 eV, 40% under ωB97M-V's 1.66 (which uses the metal's measured sublimation), and optB88-vdW's is near it. So their growth, above all by the precursor alone, may be false or begin too cold. Any metal from the precursor by itself grows at this compound face's rates, though it would soon cover the face, so such growth may be false. In rev-vdW-DF2 CoCl2's dose is over 10,000 times its vapour pressure at 50 to 225 °C, so it would probably just condense there. The model doesn't let it, so any growth there may be false. Whether the film grows up to 400 °C in rev-vdW-DF2 is reversed if a metal atom can join or leave the film with one halogen, as at a kink. In rev-vdW-DF2 at 225 to 400 °C a dose converts or removes nearly all of the main solid in the one layer within reach, so with a deeper reach it might go on.", "rev-vdW-DF2": {"outcomes": {"50 to 100 °C": "no growth of CoSi", "125 to 200 °C": "self-limited growth, off the film's composition", "225 to 325 °C": "self-limited growth, off the film's composition; a dose converts or removes nearly all of the main solid within reach, so the amounts may depend on that assumed depth", "350 to 650 °C": "unlimited growth, off the film's composition; a dose converts or removes nearly all of the main solid within reach, so the amounts may depend on that assumed depth"}, "°C": [100, 150, 200, 250, 300, 350, 400], "Co in a cycle": [0.016, 1.2, 10, 14, 34, 40], "Si in a cycle": [0.033, 2.4, 20, 29, 39, 67, 81], "Co from the precursor alone": [0, 0.017, 0, 0.021, 0.18, 2.0], "at_100_°C_where_the_cycles_give_no_growth": {"left_on_each_nm2": {"Si*": 15, "CoCl2*": 4.3, "SiCl*": 0.15}, "most_limiting_step": "CoCl* → Co* + Cl*, in the dose and purge of Si2H6. Its barrier on the bare face is 0.80 eV. Made ten times faster both ways, it raises the growth a few cycles later from 0.016 to 0.09, the most of 12 tried that pile up no residue. Over the last 20 of 200 more cycles the mean growth is 0.09 with that haste, and 0.016 without. It makes a bare adatom, which real growth may not need."}}, "r²SCAN+rVV10": {"°C": [100, 150, 200, 250, 300, 350, 400], "Co in a cycle": [0, 14], "Si in a cycle": [0, 29], "Co from the precursor alone": [0, 0, 0.018, 0, 0.0068, 0], "at_175_°C_where_the_cycles_give_no_growth": {"left_on_each_nm2": {"Si*": 15, "CoCl2*": 3.9}, "most_limiting_step": "CoCl* → Co* + Cl*, in the dose and purge of Si2H6. Its barrier on the bare face is 0.92 eV. Made ten times faster both ways, it raises the growth a few cycles later from 0.049 to 0.23, the most of 11 tried that pile up no residue. Over the last 20 of 200 more cycles the mean growth is 0.23 with that haste, and 0.049 without. It makes a bare adatom, which real growth may not need."}}, "optB88-vdW": {"outcomes": {"50 to 100 °C": "no growth of CoSi", "125 to 200 °C": "self-limited growth, off the film's composition", "225 to 325 °C": "self-limited growth, off the film's composition; a dose converts or removes nearly all of the main solid within reach, so the amounts may depend on that assumed depth", "350 to 650 °C": "unlimited growth, off the film's composition; a dose converts or removes nearly all of the main solid within reach, so the amounts may depend on that assumed depth"}, "°C": [100, 150, 200, 250, 300, 350, 400], "Co in a cycle": [0.073, 5.2, 11, 15, 22, 34, 35], "Si in a cycle": [0.15, 10, 22, 30, 43, 67, 70], "Co from the precursor alone": [0, 0.021, 0.009, 0.03, 0.013, 0.12, 0.81], "at_100_°C_where_the_cycles_give_no_growth": {"left_on_each_nm2": {"Si*": 13, "CoCl2*": 4.2, "SiCl*": 0.17}, "most_limiting_step": "CoCl* → Co* + Cl*, in the dose and purge of Si2H6. Its barrier on the bare face is 0.79 eV. Made ten times faster both ways, it raises the growth a few cycles later from 0.073 to 0.8, the most of 11 tried that pile up no residue. Over the last 20 of 200 more cycles the mean growth is 0.8 with that haste, and 0.073 without. It makes a bare adatom, which real growth may not need."}}, "RPBE": {"outcomes": {"50 to 75 °C": "self-limited growth, off the film's composition", "100 to 650 °C": "self-limited growth, off the film's composition; a dose converts or removes nearly all of the main solid within reach, so the amounts may depend on that assumed depth"}, "°C": [100, 150, 200, 250, 300, 350, 400], "Co in a cycle": [14, 23, 26, 27, 26], "Si in a cycle": [24, 28, 46, 52, 54, 52], "Co from the precursor alone": [0.011, 0, 0.0069, 0.024, 0, 0, 0]}, "rev-vdW-DF2, if every adsorbate crowds every other": {"50 to 175 °C": "no growth of CoSi", "200 to 250 °C": "self-limited growth, off the film's composition", "275 to 425 °C": "self-limited growth, off the film's composition; a dose converts or removes nearly all of the main solid within reach, so the amounts may depend on that assumed depth", "450 to 650 °C": "unlimited growth, off the film's composition; a dose converts or removes nearly all of the main solid within reach, so the amounts may depend on that assumed depth"}, "rev-vdW-DF2, if a metal atom can join or leave the film with one halogen, as at a kink": {"50 °C": "self-limited growth; a dose converts or removes nearly all of the main solid within reach, so the amounts may depend on that assumed depth", "75 to 250 °C": "self-limited growth, off the film's composition; a dose converts or removes nearly all of the main solid within reach, so the amounts may depend on that assumed depth", "275 °C": "unlimited growth, off the film's composition, with solid CoCl2 favoured; a dose converts or removes nearly all of the main solid within reach, so the amounts may depend on that assumed depth", "300 to 650 °C": "unlimited growth, off the film's composition; a dose converts or removes nearly all of the main solid within reach, so the amounts may depend on that assumed depth"}}, "one_simulated_cycle": {"about": "Cycle 3 of rev-vdW-DF2's simulation at 225 °C, on each nm². Only the largest amounts are given.", "doses": [{"dose": "CoCl2", "gases_given_off_less_taken_up": {"[CoCl2]2(g)": -7.1, "SiCl2(g)": 6.9, "CoCl2(g)": 0.12, "SiCl4(g)": 0.019}, "left_after_its_purge": {"CoCl2*": 3.9, "SiCl3*": 3.3}, "change_in_solids": {"CoSi(s)": 15, "CoSi2(s)": -5.0, "Co2Si(s)": 0.12}}, {"dose": "Si2H6", "gases_given_off_less_taken_up": {"H2(g)": 60, "Si2H6(g)": -20, "SiHCl3(g)": 3.3, "SiCl2(g)": 2.3, "HCl(g)": 0.0073, "SiH3Cl(g)": 0.0056}, "left_after_its_purge": {"Si*": 15, "Cl*": 3.3}, "change_in_solids": {"CoSi2(s)": 19, "CoSi(s)": -15, "Co2Si(s)": -0.12}}]}, "simulated_window_up_to_400_°C": {"rev-vdW-DF2": "none", "r²SCAN+rVV10": "none", "optB88-vdW": "none", "RPBE": "none", "agreement": "No functional has one.", "rev-vdW-DF2, if every adsorbate crowds every other": "none", "rev-vdW-DF2, if a metal atom can join or leave the film with one halogen, as at a kink": "50 °C", "self-limited growth, without the window's other conditions": {"rev-vdW-DF2": "125 to 325 °C", "r²SCAN+rVV10": "200 to 400 °C", "optB88-vdW": "125 to 325 °C", "RPBE": "50 to 400 °C"}}}